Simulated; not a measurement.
{"formula": "Zr2VRu5B2", "space_group": "P4/mbm", "property": "Bader charges", "method": {"name": "r²SCAN, with Bader's analysis of the density", "program": "our DFT code", "known_error": "In our tests on over 100 crystals, our DFT code's and VASP's mean charges of an element differed by 0.01 e in the median, and by about 0.3 e at most, in perchlorates, where our DFT code's match a calculation with all the electrons."}, "notes": ["Sites are numbered by element in the order of the structure's list, and are given only where an element's atoms differ by 0.05 e or more.", "A Bader charge is not an oxidation state: in a salt it's usually smaller, and in an alloy it also counts how the atoms share the space.", "Our own script averages the atoms' charges, and gives any maximum of the density on a bond between two like atoms of a non-metal or metalloid to those atoms.", "Electrons between the atoms, as in an electride, count as an atom's unless the density has a maximum there."], "structure": {"cell": {"a": 9.325, "c": 3.053}, "sites": [["Zr", "4g", 0.1758, 0.6758, 0], ["V", "2a", 0, 0, 0], ["Ru", "2c", 0, 0.5, 0.5], ["Ru", "8j", 0.0694, 0.2132, 0.5], ["B", "4g", 0.3769, 0.8769, 0]], "relaxed_in": "r²SCAN", "starting_structure": "a calculated one from the Alexandria database"}, "values": {"mean_charges_e": {"Zr": 1.7, "V": 1.11, "Ru": -0.75, "B": -0.38}, "charges_of_unlike_sites_e": {"Ru1": -0.54, "Ru2": -0.8}, "mean_basin_volumes_Å3": {"Zr": 12.1, "V": 9.7, "Ru": 16.6, "B": 7.8}}, "ground_state": {"method": "r²SCAN", "program": "our DFT code", "energy_above_hull_meV_per_atom": 0, "magnetic_order": "none"}, "run_times": {"this_property": ["Our DFT code, r²SCAN single point with Bader charges (20 atoms, 324 k-points): 22 s on 16 vCPUs (Intel Xeon)."]}}